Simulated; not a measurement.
{"property": "migration barrier of a dopant or an impurity", "host": "SnO2", "host_structure": "rutile", "guest": "Al", "defect": "interstitial Al", "charge": 3, "unpaired_electrons": 0, "choice_of_charge": "A rough first look in r²SCAN tried the charges +3 and +1, and set aside +1, for which it had no lowest form that held its carriers. This one was taken as the only one left. It needn't be the stable one at a given Fermi level.", "definition": "The highest point of the lowest path that was found on which the guest can travel without end in at least one direction, counted from the defect's lowest form (a form is a relaxed local minimum), at a fixed charge and spin. As for diffusion in equilibrium, the path needn't pass through that form, though a guest that starts there has to get out of it first. The guest may take a host atom's site while that atom stays beside it (within 3.3 Å for the lowest form, unless the path has a lower one, and about 4.7 Å on the way, or 0.3 Å more in the larger cell). It leaves out the energy to form the defect, and any trapping at others.", "method": "Plane-wave PAW DFT in our DFT code, on the host's r²SCAN lattice, with the supercell fixed and all atoms free. Forms were relaxed from many starts and joined by climbing-image elastic bands, in r²SCAN at 420 eV, in 72 sites with one mean-value k-point. The search then went on from its low forms and hops in 270 sites with one mean-value k-point. In all it took 59 relaxations and 35 bands in r²SCAN. r²SCAN's barrier is from single points on the deciding structures, at 520 eV with 2×2×2 k-points. HSE06's adds to each of those the change from r²SCAN to HSE06 in the 72-site cell, where both relaxed the forms and the bands. HSE06 had no search of its own. The barrier has no spin polarisation. Single points at 420 eV, with the searches' k-points, then tested the lowest form and the highest saddle against r²SCAN's triplet and, if that lay under 2.5 eV above, against a start with opposite spins. Warnings about magnetism can come from those. A charged cell has a uniform background, and no correction, which would nearly cancel in a barrier. There is no zero-point, thermal, spin–orbit or added dispersion term.", "known_errors": "Against measured barriers of interstitials, r²SCAN missed 13 in covalent semiconductors, mostly silicon, by 0.11 eV on average (at worst 0.75 too low); 5 of H, Li and He in TiO₂, SnO₂ and In₂O₃ by 0.42 eV on average (at worst 1.15 too low); and 10 loosely measured ones, most in nitrides, by 0.43 eV on average (at worst 1.15 too low). HSE06 did about as well. None was of a halogen or in HfO₂, ZrO₂ or Al₂O₃, and a measured barrier can include trapping or be along a harder direction. The search can miss a lower form or path. A second one, with other random starts and twice the effort, moved 3 of 97 barriers by over 0.1 eV. VASP, on the same structures, came within 0.02 eV of 18 r²SCAN barriers of closed-shell defects in hosts with a gap, on average, and 0.11 at worst.", "migration_barrier_eV": {"r2SCAN": 0.25, "HSE06": 0.2}, "r2SCAN_barrier_is_for_travel": "along [0 0 1]", "directions": {"about": "These are r²SCAN's as relaxed, and those by extent count from form A. Directions and planes are in the conventional cell, and stand for their equivalents, which together may span more dimensions than one path does. All but the lowest had a lighter search, and so are upper bounds.", "r2SCAN_barriers_by_extent_of_travel_eV": {"along [0 0 1]": 0.25, "in all three dimensions": 2.68}}, "path": {"about": "Structures and energies here are r²SCAN's as relaxed, before the final single points, and energies count from form A. A letter stands for all of a form's copies by symmetry, and a hop may be taken either way. Up to five of the lowest forms are listed, with those on the path. Other atoms than those named may lie well off their sites.", "forms": {"A": {"r2SCAN_energy_eV": 0.0, "is": "Al between the sites. Nearest to the guest are 6 O at 1.79 to 1.99 Å."}, "B": {"r2SCAN_energy_eV": 0.25, "is": "Al between the sites. Nearest to the guest are 4 O at 1.76 to 1.77 Å."}, "C": {"r2SCAN_energy_eV": 2.47, "is": "Al between the sites, with a displaced Sn atom 3.0 Å from it. Nearest to the guest are 4 O at 1.73 to 1.84 Å."}}, "hops": [{"hop": 1, "between": ["A", "A"], "largest_moves": "Al by 1.6 Å", "r2SCAN_energies_along_it_eV": [0.0, 0.19, 0.25, 0.19, 0.0], "is_the_highest": true}], "a_sequence_of_hops_that_repeats": [1], "at_the_highest_saddle": "Nearest to the guest are 4 O at 1.76 Å."}, "r2SCAN_as_relaxed_by_sites_in_the_supercell_eV": {"72": 0.25, "270": 0.25, "72, for the larger cell's form and saddle": 0.25}, "structures": {"about": "The cells are the host's r²SCAN ones. The atoms are those within 4.5 Å of the guest, in Å from it, as r²SCAN relaxed them. The saddle needn't lie beside the lowest form.", "space_group": "P4_2/mnm (136)", "conventional_cell_ang": [[4.76, 0.0, 0.0], [0.0, 4.76, 0.0], [0.0, 0.0, 3.2]], "supercell_ang": [[14.28, 0.0, 0.0], [0.0, 14.28, 0.0], [0.0, 0.0, 16.002]], "lowest_form": ["Al 0.00 0.00 0.00", "O -1.50 -0.98 0.00", "O 1.50 0.98 0.00", "O -0.75 1.25 -1.36", "O -0.75 1.25 1.37", "O 0.75 -1.25 -1.36", "O 0.75 -1.25 1.37", "Sn 0.06 2.71 0.00", "Sn -0.06 -2.71 0.00", "Sn -2.52 0.01 -1.63", "Sn -2.52 0.01 1.63", "Sn 2.52 -0.01 -1.63", "Sn 2.52 -0.01 1.63", "O -3.32 0.93 0.00", "O 3.32 -0.94 0.00", "O 1.47 0.90 -3.16", "O -1.47 -0.90 -3.16", "O 1.47 0.90 3.16", "O -1.47 -0.90 3.16", "O 0.94 3.33 -1.66", "O 0.94 3.33 1.66", "O -0.94 -3.34 -1.66", "O -0.94 -3.34 1.66", "Sn -0.02 -2.34 -3.21", "Sn 0.02 2.34 -3.21", "Sn -0.02 -2.34 3.21", "Sn 0.02 2.34 3.21", "O -1.52 3.87 0.00", "O 1.52 -3.87 0.00", "O -3.87 -1.47 -1.59", "O -3.87 -1.47 1.59", "O 3.87 1.47 -1.59", "O 3.87 1.47 1.59"], "highest_saddle": ["Al 0.00 0.00 0.00", "O -0.87 -1.35 -0.72", "O 0.87 1.35 -0.72", "O 1.35 -0.87 0.72", "O -1.35 0.87 0.72", "Sn 2.67 0.03 -0.86", "Sn -2.67 -0.03 -0.86", "Sn -0.03 2.67 0.87", "Sn 0.03 -2.67 0.87", "O 1.46 -0.87 -2.31", "O -1.46 0.87 -2.31", "O -0.88 -1.46 2.31", "O 0.88 1.46 2.31", "Sn 0.04 -2.40 -2.42", "Sn -0.04 2.40 -2.42", "Sn 2.40 0.04 2.42", "Sn -2.40 -0.04 2.42", "O 0.93 -3.31 -0.80", "O -0.93 3.31 -0.80", "O 3.31 0.93 0.81", "O -3.31 -0.93 0.81", "O 3.89 -1.51 -0.79", "O -3.89 1.51 -0.79", "O 1.51 3.89 0.80", "O -1.51 -3.89 0.80", "O 3.33 0.98 -2.46", "O -3.33 -0.98 -2.46", "O 0.98 -3.33 2.47", "O -0.98 3.33 2.47", "O 0.89 1.43 -3.97", "O -0.89 -1.43 -3.97", "O -1.43 0.89 3.97", "O 1.43 -0.89 3.97"]}, "warnings_in_any_run_including_those_set_aside": {"cutoff_below_recommended": "The cutoff of 420 eV is below the recommended 500 eV.", "neb_end_point": "The last end point is at least 0.803 eV higher than another geometry on the same side of the energy maximum, so the barrier from this end point is underestimated.", "lost_moment": "An atom or the cell lost its initial magnetic moment."}, "run_times": ["a first look at one charge, with several r²SCAN relaxations side by side, in our DFT code (73 atoms): 140 s on 16 vCPUs (AMD EPYC).", "a stretch of the search, which is many r²SCAN relaxations and elastic bands, in our DFT code, 2 runs (73 to 271 atoms): 2,347 to 4,720 s each on 16 vCPUs (AMD EPYC).", "r²SCAN single point, in our DFT code, 2 runs (73 atoms): 14 to 16 s each on 16 vCPUs (AMD EPYC).", "r²SCAN single point, at the higher cutoff and on the finer mesh, in our DFT code, 2 runs (271 atoms): 281 to 384 s each on 16 vCPUs (AMD EPYC).", "relaxations in r²SCAN and then in HSE06, in our DFT code (73 atoms): 61 s on 16 vCPUs (AMD EPYC).", "elastic bands in r²SCAN and then in HSE06, with their ends' relaxations, in our DFT code (73 atoms): 227 s on 16 vCPUs (AMD EPYC).", "HSE06 single point, in our DFT code (73 atoms): 40 s on 16 vCPUs (AMD EPYC).", "r²SCAN single points that test a closed shell against spin-polarised states, in our DFT code, 3 runs (73 to 271 atoms): 38 to 598 s each on 16 vCPUs (AMD EPYC)."]}